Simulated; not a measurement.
{"step": "CHOH* → CH* + OH*", "face": "CoSi(100)", "about": "Part of a network of reactions for the thermal atomic layer deposition of CoSi on itself. The slab was cut from the crystal at rev-vdW-DF2's lattice (a = 4.419 Å), and is 7.5 Å thick, with its lowest 50% of atoms held and Co and Si outermost. In rev-vdW-DF2 it had the lowest surface energy, by only 1 to 3%, of 29 endings of 6 low-index faces that aren't polar, each in its smallest cell, at chemical potentials midway between those of the film's equilibria with its two neighbouring solids. In rev-vdW-DF2's tests of this slab with Cl, CO and an adatom, a finer k-mesh than the energies' moved an energy of adsorption by up to 0.008 eV (0.5%), a wider cell (where the site was the same) by 0.005 eV (0.3%), and more held layers by 0.01 eV (0.7%), where the percentages are of those energies' mean size. The clean slab has no moment in rev-vdW-DF2, but r²SCAN+rVV10 has a magnetic state that is 20 meV an atom lower, which isn't used.", "method": "Plane-wave PAW DFT in our DFT code. rev-vdW-DF2 made the structures and vibrations, from starts that learned potentials proposed, and r²SCAN+rVV10, optB88-vdW and RPBE are single points on those structures. optB88-vdW is close kin to rev-vdW-DF2, so their agreement shows little, and RPBE has no dispersion, so it binds large fragments too weakly. A star marks what is adsorbed. Each fragment is alone in its cell on a clean face, where a film that grows is crowded and rough. Energies are electronic, with no zero-point energy unless they say so. The slab is Co48Si48, with its lowest 48 atoms held, in a cell of 1.17 nm² by 25 Å, with a dipole correction. Its k-mesh is 2×2 shifted for structures and 3×3 for energies, which are extrapolated from a Gaussian smearing of 0.2 eV. Each energy had a search for lower electronic states. rev-vdW-DF2's also tested for a magnet, and the other methods have spin only where it found one. Wavenumbers are with the slab held still, so by the reduced mass the stretch of a bond to one of its atoms is too low, by up to about half where that atom is much the lighter. Reactants and products are each at their lowest found, and apart, from runs that aren't among those timed here. Atoms count as bonded within 1.22 times the sum of their covalent radii plus 0.1 Å, and hollows of different stacking aren't told apart.", "search": "The learned potential PET-MAD began 18 scans and 40 guesses with the bonds half made, and refined the lowest, which it also tried at 24 other places. Another learned potential climbed from 32 copies of the lowest tops. DFT tried 4 of the lowest paths, and a lower one may exist. Moves between sites and conformers are taken to be faster than the step. One calculator jumped between all these structures, which is the likely cause of any warning on its trajectory's energy.", "known_errors": ["Against 15 barriers of small molecules on Ru, Rh, Ir and NiAl, derived from measurements (three are those of functionals that match molecular beams, one of them RPBE), the mean absolute error was 0.41 eV (46% of the mean size) in rev-vdW-DF2, 0.50 (55%) in r²SCAN+rVV10, 0.35 (39%) in optB88-vdW and 0.16 (18%) in RPBE. On average rev-vdW-DF2 put the 7 from the gas 0.56 eV (77%) too low, the 5 splittings on the surface 0.29 eV (31%) too low and the 3 recombinations 0.28 eV (22%) too high. In rev-vdW-DF2, 29 differences between them of over 0.2 eV (0.87 on average) were 58% off, and 86% had the right sign. So rev-vdW-DF2 missed our pass mark (0.2 eV and 25%, with differences under 50% off and 85% right in sign). RPBE met it. Trends between faces are barely tested. No measured case had a halogen, a precursor or a large ligand, or was on Mo or a silicide.", "A random 162 steps were searched again on PET-MAD alone, about three times as hard and from another seed. In rev-vdW-DF2 its top was over 0.1 eV lower (about 14% of a typical barrier) in 24, and that much higher in 11. Only 10 of the lower ones were converged saddles that lead to the products, and those were at most 0.5 eV lower.", "As a test of the program alone, VASP made r²SCAN+rVV10 single points on the same structures for 1099 steps of smaller fragments without spin. Its barriers differed from our DFT code's by a mean 0.004 eV (0.6% of their mean size), and by at most 0.03."], "outcome": "The top is a saddle that was converged on DFT's forces, with a negative curvature along its mode. DFT relaxations from its two sides gave the structures before and after it. Those could stop at 0.05 eV/Å, so either may be a shelf and no true minimum.", "top_above_the_reactants_eV": {"rev-vdW-DF2": 0.78, "r²SCAN+rVV10": 0.77, "optB88-vdW": 0.74, "RPBE": 0.88, "range": "0.14 eV, 18% of their mean size (0.04 eV without RPBE)"}, "reaction_energy_eV": {"rev-vdW-DF2": -1.01, "r²SCAN+rVV10": -1.19, "optB88-vdW": -1.06, "RPBE": -0.91, "range": "0.28 eV, 27% of their mean size (0.18 eV without RPBE)", "signs": "agree"}, "rates": {"about": "By transition-state theory, at kT/h over the highest in free energy of the top and the two sides, with no tunnelling, diffusion or count of equivalent paths. Where two fragments meet, a constant is per site, and is to be multiplied by both coverages. The adsorbate's atoms vibrate harmonically on a rigid slab, with imaginary modes and those under 50 cm⁻¹ raised to that, which understates the entropy of what is loosely bound.", "°C": [200, 300, 400], "forward": {"rev-vdW-DF2_zero_point_change_to_the_top_eV": -0.06, "rev-vdW-DF2_prefactor_over_the_top_at_300_°C_per_s": "5.4e+12", "log10_rate_constant_per_s": {"rev-vdW-DF2": [5.1, 6.4, 7.4], "r²SCAN+rVV10": [5.2, 6.6, 7.5], "optB88-vdW": [5.5, 6.8, 7.7], "RPBE": [4.0, 5.6, 6.7], "range": [1.5, 1.2, 1.0], "range_without_RPBE": [0.4, 0.4, 0.3]}}, "backward": {"rev-vdW-DF2_zero_point_change_to_the_top_eV": -0.02, "rev-vdW-DF2_prefactor_over_the_top_at_300_°C_per_s": "8.4e+12", "log10_rate_constant_per_s": {"rev-vdW-DF2": [-5.9, -2.6, -0.3], "r²SCAN+rVV10": [-7.8, -4.1, -1.6], "optB88-vdW": [-6.0, -2.7, -0.3], "RPBE": [-5.9, -2.6, -0.2], "range": [1.9, 1.5, 1.4], "range_without_RPBE": [1.9, 1.5, 1.3]}}}, "in_rev-vdW-DF2": {"apart": {"CHOH*": "C to 1 Co and 1 Si", "CH*": "C to 2 Co and 2 Si", "OH*": "O to 1 Co and 1 Si"}, "along_the_path": {"before": {"eV_against_the_top_on_the_structures_mesh": -0.54, "parting_C1–O3_Å": 1.42, "bonded": "C to 1 Co and 1 Si; O to 1 Co"}, "top": {"eV_against_the_top_on_the_structures_mesh": 0.0, "parting_C1–O3_Å": 1.89, "bonded": "C to 1 Co and 2 Si; O to 1 Co"}, "after": {"eV_against_the_top_on_the_structures_mesh": -0.82, "parting_C1–O3_Å": 2.76, "bonded": "C to 2 Co and 2 Si; O to 1 Co"}}, "at_the_top": {"bonds_to_the_slab_Å": {"C1–Si(s)": [1.84, 2.15], "C1–Co(s)": [1.93], "O3–Co(s)": [1.95]}, "own_bonds_Å": {"C1–H2": 1.09, "O3–H4": 0.98}, "bader_charge_e": -1.31, "bader_charges_e": {"C1": -1.02, "H2": 0.09, "O3": -0.91, "H4": 0.53}, "work_function_eV": {"clean": 4.79, "with_it": 4.62}, "d_band_centre_of_the_bonded_atoms_when_clean_eV": -1.05, "largest_move_of_a_slab_atom_Å": 0.3, "wavenumbers_cm-1": "427i 134 187 413 529 571 664 805 820 947 3072 3611", "structure_Å": "C1 0.00 0.00 1.00; H2 -0.40 -0.59 1.83; O3 1.53 0.66 1.90; H4 1.83 -0.08 2.47; Si(s) -0.04 -1.36 -0.66; Si(s) -0.72 1.43 0.10; Co(s) 1.67 0.08 0.05"}}, "notes_on_the_results": {"doubts": ["OH* has a moment, but r²SCAN+rVV10 would make the whole slab a magnet. So that method ran without spin, and its energy includes rev-vdW-DF2's change with spin, of -0.00 eV."]}, "run_times": ["a search for a fragment's poses with the learned potential PET-MAD (100 atoms): 325 s on 16 vCPUs (AMD EPYC).", "a search for a step's saddles with the learned potential PET-MAD (100 atoms): 2,043 s on 16 vCPUs (AMD EPYC).", "rev-vdW-DF2 search for a saddle and its ends in our DFT code, with the learned potential PET-MAD choosing the steps, 2 runs (100 atoms): 461 to 756 s each on 16 vCPUs (AMD EPYC).", "rev-vdW-DF2 relaxation of a slab in our DFT code (96 atoms): 26 s on 16 vCPUs (AMD EPYC).", "rev-vdW-DF2 single point on a slab in our DFT code, with a search for lower electronic states, 3 runs (96 to 100 atoms): 18 to 609 s each on 16 vCPUs (AMD EPYC).", "r²SCAN+rVV10 single point on a slab in our DFT code, with a search for lower electronic states, 2 runs (96 to 100 atoms): 173 to 207 s each on 16 vCPUs (AMD EPYC).", "optB88-vdW single point on a slab in our DFT code, with a search for lower electronic states, 2 runs (96 to 100 atoms): 42 to 67 s each on 16 vCPUs (AMD EPYC).", "RPBE single point on a slab in our DFT code, with a search for lower electronic states, 2 runs (96 to 100 atoms): 36 to 54 s each on 16 vCPUs (AMD EPYC).", "searches for saddles and their ends with a learned potential, and not DFT (100 atoms): 8 s on one shared H100.", "rev-vdW-DF2 force constants of an adsorbate by finite differences in our DFT code (100 atoms): 543 s on 16 vCPUs (AMD EPYC)."]}